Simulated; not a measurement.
{"formula": "NbNi3", "space_group": "Pmmn", "property": "relaxed structure and ground state", "method": {"name": "r²SCAN+D4", "program": "dft", "in_general": "The crystal is relaxed with density functional theory in a plane-wave PAW code, using r²SCAN+D4, with spin. That is r²SCAN, a meta-GGA functional, with the D4 correction for dispersion forces. DFT starts from a learned potential's guess (PET-MAD or PET-OMat) where that lies near the starting structure, and from the starting structure too where the guess goes far. A few collinear magnetic orders are tried wherever a moment survives, and the relaxation keeps the starting symmetry unless such an order lowers it. All this is at 0 K, for perfectly ordered crystals, without zero-point energy, spin–orbit coupling or a Hubbard U. D4 adds an attraction between pairs of atoms, whose strength goes by their elements, their numbers of neighbours and their estimated charges, and a term for triples. For many elements the pairs' strength can change abruptly with the number of neighbours, which put steps of up to 40 meV per atom in the energies of their measured crystals as we scaled the cells. Such steps turned up with Be, Na, Mg, K, Ca, Cr, Mn, Fe, Co, Ni, Rb, Sr, Tc, Ru, Pd, In, Sn, Cs, Ba, Eu, Re, Os, Tl and Pb, though seldom with some of them. Smaller ones, of up to about 7 meV per atom, also turned up with some of the other elements, most often Mo and W."}, "notes": ["The dispersion term of r²SCAN+D4 can change abruptly with an atom's number of neighbours. As we scaled measured crystals' cells, this put steps of up to 12 meV per atom in the energies of some with Ni. We didn't check this crystal or its elements' references for such a step. One could make its cell and energy wrong."], "structure": {"origin_choice": 2, "cell": {"a": 4.206, "b": 5.051, "c": 4.502}, "sites": [["Nb", "2a", 0.25, 0.25, 0.1506], ["Ni", "2b", 0.25, 0.75, 0.1834], ["Ni", "4e", 0.25, 0.001, 0.6583]], "relaxed_in": "r²SCAN+D4", "starting_structure": "a measured one from the Crystallography Open Database", "before_relaxation": {"space_group": "Pmmn", "origin_choice": 2, "cell": {"a": 4.25, "b": 5.11, "c": 4.54}, "sites": [["Nb", "2a", 0.25, 0.25, 0.167], ["Ni", "2b", 0.25, 0.75, 0.167], ["Ni", "4e", 0.25, 0, 0.667]]}}, "values": {"volume_Å3_per_atom": 11.95, "density_g_per_cm3": 9.34, "formation_energy_eV_per_atom": -0.277, "band_gap_eV": 0.0, "magnetic_order": "none"}, "measured": ["Measured at an unlisted temperature: a = 4.250 Å, b = 5.110 Å and c = 4.540 Å (Zhurnal Neorganicheskoi Khimii 3, 1626, 1958; COD 1522733). The relaxed volume is 3.0% smaller. In the measured cell, the relaxed fractional coordinates put every atom within 0.08 Å of its measured place."], "notes_on_the_results": {"notes": ["Relaxed NbNi₃: space group Pmmn, 8 atoms in the primitive cell, 11.95 Å³ per atom, 9.34 g/cm³", "Neighbours: Nb has 12 Ni at 2.53 to 2.61 Å [anticuboctahedron]. Ni1 has 8 Ni (2 at 2.49, 4 at 2.55 and 2 at 2.68 Å) and 4 Nb (2 at 2.53 and 2 at 2.59 Å) [anticuboctahedron]. Ni2 has 8 Ni at 2.49 to 2.68 Å and 4 Nb (1 at 2.55, 2 at 2.60 and 1 at 2.61 Å) [anticuboctahedron]. The shortest Nb–Nb distance is 3.56 Å.", "Formation energy: −0.277 eV per atom, from bcc Nb (space group Im-3m) and ferromagnetic fcc Ni (space group Fm-3m).", "Magnetism: no moments. No lower state came from starting with parallel or opposed spins.", "Band gap (r²SCAN+D4): none, so it is a metal. The density of states at the Fermi level, averaged over about 0.1 eV, is 0.62 per eV per atom."]}, "run_times": {"this_calculation": ["r²SCAN+D4 single point, 11 runs (8 atoms): from 10 s to 34 s (both of those: 336 k-points, spin-polarised, light settings) on 4 vCPUs, summing to 4.1 min.", "r²SCAN+D4 single point (16 atoms, 168 k-points, spin-polarised, light settings): 13 s on 16 vCPUs (Intel Xeon).", "r²SCAN+D4 relaxation, 2 runs (8 atoms): 6 s (420 k-points, 5 steps) and 11 s (896 k-points, 4 steps) on 16 vCPUs (AMD EPYC).", "r²SCAN+D4 single point with band energies (8 atoms, 490 k-points, bands at 380 k-points): 10 s on 16 vCPUs (Intel Xeon).", "Together these used 27 vCPU-minutes."]}}